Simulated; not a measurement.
{"formula": "Ti2Ga", "space_group": "Cmcm", "property": "magnetic moments under pressure", "method": {"name": "r²SCAN, from cells of slightly less and more volume with the shape and atoms relaxed, at 0 K", "program": "dft", "known_error": "In our tests of r²SCAN on three strongly magnetic metals, the net moment's fall with pressure was within 12% of the measured one in two of them, but three times too small in YFe₂, and in 29 crystals whose d ln m/d ln V was 1 or more, another meta-GGA found no magnetic order in half, and typically differed by a factor of two in the rest."}, "caution": "The crystal's structure or ground state is in some doubt; see the notes after the results.", "structure": {"cell": {"a": 3.069, "b": 14.036, "c": 4.543}, "sites": [["Ti", "4c", 0, 0.0651, 0.25], ["Ti", "4c", 0, 0.734, 0.25], ["Ga", "4c", 0, 0.3935, 0.25]], "relaxed_in": "r²SCAN", "starting_structure": "a calculated one from the Open Quantum Materials Database"}, "values": {"log_moment_slope_with_log_volume": 2.72, "hydrostatic_bulk_modulus_GPa": 114}, "ground_state": {"method": "r²SCAN", "program": "dft", "energy_above_hull_meV_per_atom": 58, "magnetic_order": "antiferromagnetic"}, "notes_on_the_results": {"notes": ["With 2% less and more volume (steps of 0.02 in ln V), and the shape and atoms relaxed, in the same magnetic order, the pressure changes by +2.36 and −2.19 GPa, which is a bulk modulus of 114 GPa. Each 1% of volume changes a by 0.38%, b by 0.32% and c by 0.30%.", "The integral of the spin density's size, which is 0.64 μB per atom, changes by −5.76% when squeezed and by +5.12% when stretched, so d ln m/d ln V is 2.72.", "The remaining notes are on the crystal's structure and ground state.", "The crystal lies 58 meV per atom above another structure of this formula, a measured one (COD 1522382) in space group P6_3/mmc.", "Only some starts reach its moments, and DFT often gives such a metal moments that the real one lacks, so this one's may not be real.", "In its magnetic order, a distortion strains the crystal by up to 0.3% and shifts atoms by up to 0.02 Å, which is averaged out in the structure that is given."]}, "run_times": {"this_property": ["r²SCAN relaxation in a fixed cell, 9 runs (12 atoms, 448 k-points, spin-polarised): from 53 s (1 step) to 1.7 min (6 steps) on 16 vCPUs (Intel Xeon), summing to 11 min."]}}